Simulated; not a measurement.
{"formula": "Li2GaBO4", "space_group": "I-4", "property": "spin–orbit splittings at the band edges", "method": {"name": "r²SCAN with spin–orbit coupling", "program": "dft", "known_error": "In our tests on 11 semiconductors with no atom heavier than tellurium, r²SCAN's split-off energies were typically 5% under the measured ones (in Carrier and Wei, arXiv:cond-mat/0403409), while its gaps are usually too narrow, and its spin splittings have had only one test against measurement (Sakano et al., arXiv:1205.3005)."}, "notes": ["The bands, and so the gap, were made self-consistent with spin–orbit coupling, with no atom moved.", "Coordinates of k are in the reciprocal axes of the conventional cell.", "The remaining notes are on the crystal's structure and ground state.", "The gap in r²SCAN is typically 20 to 30% too narrow, by our tests."], "values": {"r²SCAN_gap_without_the_coupling_eV": 5.35, "r²SCAN_gap_with_the_coupling_eV": 5.35, "valence_top_at": "near k = (0.45, 0.53, 0)", "conduction_bottom_at": "Γ", "valence_spin_splitting_meV": 3, "valence_spin_splitting_coefficient_α_eV_Å": "under 0.05", "conduction_spin_splitting_meV": 0, "conduction_spin_splitting_coefficient_α_eV_Å": "under 0.05"}, "structure": {"cell": {"a": 4.344, "c": 7.531}, "sites": [["Li", "2a", 0, 0, 0], ["Li", "2c", 0, 0.5, 0.25], ["Ga", "2b", 0, 0, 0.5], ["B", "2d", 0, 0.5, 0.75], ["O", "8g", 0.1929, 0.2912, 0.6391]], "relaxed_in": "r²SCAN", "starting_structure": "a calculated one from the Alexandria database"}, "ground_state": {"method": "r²SCAN", "program": "dft", "energy_above_hull_meV_per_atom": 31, "magnetic_order": "none"}, "notes_on_the_results": {"notes": ["Without the coupling, neither edge is a threefold level that lies clear of the other bands, so no split-off energy is given.", "Spins at the valence edge: the band's two branches lie 2.5 meV apart. The edge lies 0.088 Å⁻¹ from the zone-boundary point k = (0.5, 0.5, 0), where time reversal makes them meet, and 1.0 meV higher than the band there. Near that point they have no splitting that is linear in k, or one with a coefficient under 0.05 eV Å. The fit gives about 0.016, which is too small to be resolved here.", "Spins at the conduction edge: the band's two branches lie within 1 meV of each other. Near Γ they have no splitting that is linear in k, or one with a coefficient under 0.05 eV Å."]}, "run_times": {"this_property": ["r²SCAN+SOC single point with band energies (8 atoms, 128 k-points, with a search for the band edges over many further k-points): 8 s on 16 vCPUs (Intel Xeon)."]}}